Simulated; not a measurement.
{"formula": "KZn(CO3)F", "space_group": "P-6c2", "property": "orbital make-up of the electronic states", "method": {"name": "r²SCAN, with Löwdin's projections of the states", "program": "our DFT code", "known_error": "In our tests on 61 crystals, our DFT code and VASP agreed within 0.05 eV on a centre and 1 point on a share nine times in ten, but another choice of orbitals often changes a share by 10 to 60% of itself, and typically moves a centre by 0.1 eV, or by 0.3 for an early metal's d and 0.7 for a metal's p."}, "notes": ["Our DFT code projects the states on free atoms' orbitals, made orthogonal by Löwdin's method, and our own script averages over energy, so counts and shares are approximate.", "A shell's centre is the mean energy of the middle 80% of its filled states, over all its element's atoms, and its marks are the means around their 10% and 90% points. Its count includes its share of the bonds, so a formally empty shell has one too.", "What a shell has below the lowest energy that is counted, as in the 2s bands of N, O and F, is left out, so its count can be short.", "In our tests against measurement (in arXiv:1505.05245 and arXiv:2007.11150), r²SCAN put the d states of Zn and Cd 1.6 to 3.2 eV too high.", "Energies are from the valence-band top, and states are counted down to −12 eV, or −17 for K 3p and Zn 3d. A shell may have gaps between its marks, so its centre is a mean and needn't be a level. Weight in a distant band can pull a mark far out, and the centre too.", "The shares of the highest filled and the lowest empty state are means over any states that are degenerate with them. Those within 0.3 eV can differ, since a flatter band nearby can outweigh that state.", "The remaining notes are on the crystal's structure and ground state.", "The gap in r²SCAN is typically 20 to 30% too narrow, by our tests."], "caution": "Some of these results are doubtful; see the notes after them.", "values": {"filled_shells": {"K 3p": {"electrons_per_atom": 6.0, "centre_eV": -11.08, "lower_mark_eV": -11.1, "upper_mark_eV": -10.9}, "Zn 3d": {"electrons_per_atom": 10.0, "centre_eV": -3.96, "lower_mark_eV": -5.3, "upper_mark_eV": -2.0}, "C 2p": {"electrons_per_atom": 1.4, "centre_eV": -6.03, "lower_mark_eV": -6.9, "upper_mark_eV": -4.5}, "O 2p": {"electrons_per_atom": 4.9, "centre_eV": -3.26, "lower_mark_eV": -7.4, "upper_mark_eV": -0.7}, "F 2p": {"electrons_per_atom": 5.8, "centre_eV": -2.54, "lower_mark_eV": -4.8, "upper_mark_eV": -1.3}}, "shares_within_0.3_eV_of_the_valence_band_top_percent": {"O 2p": 79, "Zn 3d": 10, "F 2p": 9, "the rest": 2}, "shares_within_0.3_eV_of_the_conduction_band_bottom_percent": {"O 2p": 5, "the rest": 94}, "shares_of_the_highest_filled_state_percent": {"O 2p": 58, "F 2p": 24, "Zn 3d": 17, "the rest": 1}, "shares_of_the_lowest_empty_state_percent": {"O 2p": 4, "the rest": 96}}, "structure": {"cell": {"a": 5.003, "c": 8.368}, "sites": [["K", "2a", 0, 0, 0], ["Zn", "2d", "1/3", "2/3", 0.25], ["C", "2f", "2/3", "1/3", 0.25], ["O", "6k", 0.3971, 0.0918, 0.25], ["F", "2c", "1/3", "2/3", 0]], "relaxed_in": "r²SCAN", "starting_structure": "a measured one from the Crystallography Open Database"}, "ground_state": {"method": "r²SCAN", "program": "our DFT code", "energy_above_hull_meV_per_atom": 0, "magnetic_order": "none"}, "notes_on_the_results": {"notes": ["The highest energy at which K 3p holds most of the states is −10.95 eV, and the next band begins 2.10 eV above that.", "The rest of the states lies in shells that aren't named, such as most elements' outer s, or in no orbital, as between the atoms. At the conduction-band bottom it is so large that the named shells are a poor description. Most metals' empty p shells aren't projected on, so their neighbours' counts and shares take in part of that weight."]}, "run_times": {"this_property": ["Our DFT code, r²SCAN single point with density of states (14 atoms, 108 k-points, 1,183-point k-mesh for the density of states): 12 s on 16 vCPUs (AMD EPYC)."]}}